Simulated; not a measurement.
{"formula": "Tl3MnCr2S6", "space_group": "C2/m", "property": "Bader charges", "method": {"name": "r²SCAN, with Bader's analysis of the density", "program": "our DFT code", "known_error": "In our tests on over 100 crystals, our DFT code's and VASP's mean charges of an element differed by 0.01 e in the median, and by about 0.3 e at most, in perchlorates, where our DFT code's match a calculation with all the electrons."}, "notes": ["A Bader charge is not an oxidation state: in a salt it's usually smaller, and in an alloy it also counts how the atoms share the space.", "Our own script averages the atoms' charges, and gives any maximum of the density on a bond between two like atoms of a non-metal or metalloid to those atoms.", "Electrons between the atoms, as in an electride, count as an atom's unless the density has a maximum there.", "The values leave out spin–orbit coupling.", "The remaining notes are on the crystal's structure and ground state.", "Without a U, r²SCAN can turn an insulating sulfide or selenide with moments into a metal, as r²SCAN did GaV₄S₈ in our tests, though most such metals had no gap in HSE06 either.", "r²SCAN can give a metal moments that are too large, or that the real one lacks, and can choose the wrong order."], "values": {"mean_charges_e": {"Tl": 0.59, "Mn": 1.34, "Cr": 1.41, "S": -0.99}, "mean_basin_volumes_Å3": {"Tl": 26.4, "Mn": 10.3, "Cr": 10.0, "S": 23.4}}, "structure": {"cell": {"a": 6.258, "b": 10.879, "c": 7.628, "beta": 105.62}, "sites": [["Tl", "2a", 0, 0, 0], ["Tl", "4g", 0, 0.3345, 0], ["Mn", "2d", 0, 0.5, 0.5], ["Cr", "4h", 0, 0.1668, 0.5], ["S", "4i", 0.2215, 0, 0.6714], ["S", "8j", 0.2274, 0.3305, 0.6766]], "relaxed_in": "r²SCAN", "starting_structure": "a calculated one from the Alexandria database"}, "ground_state": {"method": "r²SCAN", "program": "our DFT code", "energy_above_hull_meV_per_atom": 26, "magnetic_order": "ferromagnetic"}, "run_times": {"this_property": ["Our DFT code, r²SCAN single point with Bader charges (12 atoms, 8×8×8 k-mesh, spin-polarised): 81 s on 16 vCPUs (Intel Xeon)."]}}